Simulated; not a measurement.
{"formula": "Pt2InS3", "space_group": "P-3m1", "property": "band gap", "method": {"name": "HSE06, without phonons or spin–orbit coupling, but for the values that name the coupling", "program": "dft", "known_error": "In our tests HSE06 closed several narrow gaps, of up to 0.3 eV, and an optical one of 0.75 eV. A zero can also be false where the real crystal has a lower symmetry."}, "notes": ["The calculation keeps the crystal's symmetry, so it could miss a gap that needs orbitals or charges to order, or atoms to pair."], "structure": {"cell": {"a": 7.231, "c": 5.167}, "sites": [["Pt", "1a", 0, 0, 0], ["Pt", "3e", 0.5, 0, 0], ["In", "2d", "1/3", "2/3", 0.377], ["S", "6i", 0.1727, 0.8273, 0.7728]], "relaxed_in": "r²SCAN", "starting_structure": "a calculated one, made by putting other elements into a structure from the Materials Project or the Crystallography Open Database and relaxing it with the learned potential PET-OMat"}, "values": {"band_gap_eV": 0.0, "band_gap_with_spin_orbit_eV": 0.0}, "ground_state": {"method": "r²SCAN", "program": "dft", "energy_above_hull_meV_per_atom": 95, "band_gap_eV": 0.0, "band_gap_with_spin_orbit_eV": 0.0, "magnetic_order": "none"}, "notes_on_the_results": {"notes": ["When HSE06 is made self-consistent with spin–orbit coupling, there is still no gap."]}, "run_times": {"this_property": ["HSE06 single point with band energies (12 atoms, 72 k-points, bands at 7 k-points): 74 s on 16 vCPUs (AMD EPYC).", "HSE06 single point (12 atoms, 72 k-points): 43 s on 16 vCPUs (Intel Xeon Platinum 8488C).", "r²SCAN+SOC single point with band energies (12 atoms, 144 k-points, with a search for the band edges over many further k-points): 57 s on 16 vCPUs (Intel Xeon).", "HSE06+SOC single point with band energies (12 atoms, 72 k-points, bands at 4 k-points): 7.0 min on 32 vCPUs (Intel Xeon).", "Together these used 4.5 vCPU-hours."]}}